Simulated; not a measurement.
{"formula": "ScCoSn", "space_group": "P4/nmm", "property": "relaxed structure and formation energy", "method": {"name": "r²SCAN", "program": "dft", "known_error": "On magnetic metals in our tests, it missed measured formation enthalpies by 0.08 eV per atom and volumes by 2% on average. Its competing phases and elements may have used any of our builds. Put on one zero, their energies agreed within 0.13 meV per atom in nine of ten, but about one magnetic run in fifty ended in another state."}, "notes": ["A learned potential took the relaxation's first steps, and DFT finished it. No distortion of lower symmetry was looked for, except any that an order of spins or orbitals brings, so the crystal may be unstable against one.", "The values with spin–orbit coupling rest on a further run, with no atom moved and the spins started along c. All the others leave it out.", "The hull is built from a list of measured and predicted phases of these elements, in the same method. Most of those were relaxed by a learned potential and then loosely by DFT, which in a few left the potential's cell as it was.", "In our tests the cohesive energies of 22 transition metals missed by 0.4 eV per atom on average, and a compound carries its elements' errors in proportion.", "The states at the Fermi level are averaged over about 0.1 eV.", "The formation energy is relative to hcp Sc (ferromagnetic in r²SCAN, unlike the real metal; the moments lower that metal by about 40 meV per Sc atom), ferromagnetic fcc Co (lower in r²SCAN than its usual form) and grey Sn.", "r²SCAN puts the magnetic metals Cr, Fe and Co too low in energy beside many of their compounds, so one that has been made can seem unstable, most of all where that element is among its competing phases. In our tests, the formation energies of CoSb, Co₂P, Zr₂Co, HfCo₂, FeGe, FeSi and Cr₃Si lay about 0.1 to 0.2 eV per atom above measured ones, but those of Pt's alloys with Cr or Fe (CrPt₃, FePt, FePt₃ and Fe₃Pt) lay about as far below. r²SCAN puts grey tin, the reference for Sn, about 0.1 eV per atom too far below white tin, the metal (against the real difference in Mehl et al., arXiv:2010.07168). So a metal's formation energy can be about 0.1 eV too high for each Sn atom, as our fit to measured intermetallics also finds, with a wide scatter. That changes its energy above the hull only where elemental Sn is a competing phase.", "r²SCAN can give a metal moments that are too large, or that the real one lacks, and can choose the wrong order."], "caution": "Some of these results are doubtful; see the notes after them.", "values": {"formation_energy_eV_per_atom": -0.459, "energy_above_hull_meV_per_atom": 15, "cohesive_energy_eV_per_atom": 4.46, "band_gap_eV": 0.0, "states_at_fermi_level_per_eV_per_atom": 0.52, "unenhanced_sommerfeld_coefficient_mJ_per_K2_per_mol_of_atoms": 1.21, "density_g_per_cm3": 6.4, "volume_Å3_per_atom": 19.26, "magnetic_order": "antiferromagnetic", "kind_of_order_is_decided_in_this_method": true, "net_moment_μB_per_formula_unit": 0.0, "formation_energy_with_spin_orbit_eV_per_atom": -0.46, "band_gap_with_spin_orbit_eV": 0.0, "states_at_fermi_level_with_spin_orbit_per_eV_per_atom": 0.51, "dimensions_of_bonding": 3, "is_polar": false, "nearest_neighbours_Å": {"Co–Sn": 2.63, "Sc–Co": 2.75}, "neighbours": {"Sc": "4 Co at 2.75 Å and 6 Sn (4 at 3.02, 1 at 3.09 and 1 at 3.27 Å)", "Co": "4 Sn at 2.63 Å, 4 Sc at 2.75 Å and 4 Co at 3.01 Å [distorted cuboctahedron]", "Sn": "4 Co at 2.63 Å and 6 Sc (4 at 3.02, 1 at 3.09 and 1 at 3.27 Å)"}, "lowest_mixture_of_other_formulas": [{"formula": "ScCo2Sn", "space_group": "Fm-3m", "share_of_atoms": 0.667, "formation_energy_eV_per_atom": -0.364, "structure_is_from": "the Materials Project"}, {"formula": "ScSn", "space_group": "I4_1/amd", "share_of_atoms": 0.333, "formation_energy_eV_per_atom": -0.695, "structure_is_by_analogy": true}], "energy_above_that_mixture_meV_per_atom": 15}, "structure": {"origin_choice": 2, "cell": {"a": 4.263, "c": 6.36}, "sites": [["Sc", "2c", 0.25, 0.25, 0.2721], ["Co", "2a", 0.75, 0.25, 0], ["Sn", "2c", 0.25, 0.25, 0.7575]], "relaxed_in": "r²SCAN", "before_relaxation": {"source": "a calculated one from the Alexandria database", "space_group": "P4/nmm", "origin_choice": 2, "cell": {"a": 4.227, "c": 6.392}, "sites": [["Sc", "2c", 0.25, 0.25, 0.2733], ["Co", "2a", 0.75, 0.25, 0], ["Sn", "2c", 0.25, 0.25, 0.7571]]}}, "notes_on_the_results": {"notes": ["Another structure of this formula, one from the Materials Project in space group Pnma, lies 7 meV per atom above the crystal.", "In its magnetic order, a distortion strains the crystal by up to 0.9%, which is averaged out in the structure that is given."]}, "run_times": {"relaxation_and_ground_state": ["The learned potential PET-OMat, first guess at the structure, which DFT may not use (6 atoms): 10 s on 4 vCPUs (AMD EPYC).", "r²SCAN single point, 10 runs: from 10 s (6 atoms, 392 k-points, light settings) to 49 s (12 atoms, 196 k-points, spin-polarised, light settings) on 4 vCPUs (Intel Xeon), summing to 3.7 min.", "r²SCAN single point, 7 runs (spin-polarised): from 5 s (12 atoms, 200 k-points, light settings) to 48 s (24 atoms, 100 k-points, light settings) on 16 vCPUs, summing to 2.2 min.", "r²SCAN relaxation, 2 runs (spin-polarised, 6 steps): 15 s (6 atoms, 384 k-points) and 24 s (12 atoms, 144 k-points) on 16 vCPUs (Intel Xeon).", "r²SCAN relaxation (6 atoms, 288 k-points, spin-polarised, 6 steps): 67 s on 4 vCPUs (Intel Xeon).", "r²SCAN single point with band energies (12 atoms, 432 k-points, bands at 185 k-points, spin-polarised): 91 s on 16 vCPUs (Intel Xeon).", "r²SCAN single point with density of states (12 atoms, 75 k-points, 600-point k-mesh for the density of states, spin-polarised): 10 s on 16 vCPUs (AMD EPYC).", "r²SCAN+SOC single point with density of states (12 atoms, 75 k-points, 600-point k-mesh for the density of states): 75 s on 16 vCPUs (Intel Xeon).", "Together these used 1.9 vCPU-hours."]}}